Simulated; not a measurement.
{"formula": "KAgHfCl6", "space_group": "P-31c", "property": "band gap under pressure", "method": {"name": "r²SCAN+rVV10, from cells of slightly less and more volume with the shape and atoms relaxed, at 0 K", "program": "dft", "known_error": "In our tests of r²SCAN on nine mostly stiff crystals without moments, the gap's dE/d ln V was on average 1.0 eV from the measured one and its dE/dP 7 meV per GPa, though a soft crystal's error per GPa can be many times that."}, "notes": ["The slopes leave out spin–orbit coupling, which can change them.", "The remaining notes are on the crystal's structure and ground state.", "r²SCAN+rVV10 puts Cu's and Ag's filled d levels too high, so such a compound's gap is typically 1 to 2 eV too narrow, and can close."], "caution": "Some of these results are doubtful; see the notes after them.", "values": {"gap_slope_with_pressure_meV_per_GPa": -61.8, "gap_slope_with_log_volume_eV": 0.96, "least_direct_gap_slope_with_log_volume_eV": 0.96, "hydrostatic_bulk_modulus_GPa": 15.5}, "structure": {"cell": {"a": 6.834, "c": 12.708}, "sites": [["K", "2b", 0, 0, 0], ["Ag", "2c", "1/3", "2/3", 0.25], ["Hf", "2d", "2/3", "1/3", 0.25], ["Cl", "12i", 0.0316, 0.3847, 0.6373]], "relaxed_in": "r²SCAN+rVV10", "starting_structure": "a calculated one from the Alexandria database"}, "ground_state": {"method": "r²SCAN+rVV10", "program": "dft", "energy_above_hull_meV_per_atom": 31, "band_gap_eV": 3.29, "band_gap_with_spin_orbit_eV": 3.21, "magnetic_order": "none"}, "notes_on_the_results": {"notes": ["With 2% less and more volume (steps of 0.02 in ln V), and the shape and atoms relaxed, the pressure changes by +0.32 and −0.30 GPa, which is a bulk modulus of 15.5 GPa. Each 1% of volume changes a by 0.05% and c by 0.90%.", "The r²SCAN+rVV10 gap changes by −20 meV when squeezed and by +18 meV when stretched, so dE/d ln V is 0.96 eV and dE/dP is −61.8 meV per GPa.", "The gap stays direct, so the least direct gap has nearly the same slope.", "A slope of under 1 eV in the volume is within the method's error, so even its sign is unsure."]}, "run_times": {"this_property": ["r²SCAN+rVV10 relaxation in a fixed cell, 7 runs (18 atoms, 75 k-points): from 12 s (2 steps) to 21 s (3 steps) on 16 vCPUs (Intel Xeon), summing to 1.9 min.", "r²SCAN+rVV10 single point with band energies, 3 runs (18 atoms, 32 k-points, bands at 18 k-points): 6 to 10 s each on 16 vCPUs (Intel Xeon), summing to 25 s.", "Together these used 38 vCPU-minutes."]}}